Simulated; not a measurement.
{"formula": "Sr3MnSi2O8", "space_group": "P-3m1", "property": "lattice thermal conductivity", "of": {"temperature_K": 300}, "method": {"name": "harmonic phonons by finite displacements in r²SCAN+U", "program": "Our DFT code for the forces and phonopy 4.13 for the interpolation, with our own scripts for the force constants and sums", "known_error": "In our tests of r²SCAN, 11 of 136 crystals with a measured structure had an imaginary mode, and in 7 crystals whose lowest mode was at 20i to 73i cm⁻¹, VASP's lay within 9 cm⁻¹ of it."}, "notes": ["Its magnetic state has less symmetry than its space group, as has any distortion that comes with it, which can split modes, and where it makes two kinds of one named point, the softer is listed.", "The remaining notes are on the crystal's structure and ground state.", "In our tests on oxides of divalent Mn or Ni, the gap in r²SCAN with a U was mostly too narrow, by up to 1.8 eV.", "r²SCAN+U can choose the wrong magnetic order, or give one to a crystal that really has none."], "caution": "Some of these results are doubtful; see the notes after them.", "structure": {"cell": {"a": 5.519, "c": 6.988}, "sites": [["Sr", "1a", 0, 0, 0], ["Sr", "2d", "1/3", "2/3", 0.3425], ["Mn", "1b", 0, 0, 0.5], ["Si", "2d", "1/3", "2/3", 0.7852], ["O", "2d", "1/3", "2/3", 0.0131], ["O", "6i", 0.1754, 0.8246, 0.6928]], "relaxed_in": "r²SCAN+U (U = 1.7 eV on Mn)", "starting_structure": "a calculated one from the Alexandria database"}, "values": {"conductivity_W_per_m_K": null}, "ground_state": {"method": "r²SCAN+U", "program": "our DFT code", "energy_above_hull_meV_per_atom": 15, "magnetic_order": "antiferromagnetic"}, "notes_on_the_results": {"notes": ["No conductivity was calculated, since the Boltzmann equation needs every phonon to be real.", "There are imaginary modes at 4 of the 6 wavevectors that were calculated. The lowest calculated mode is 78i cm⁻¹ at A. It has 58% of its kinetic energy on O and 42% on Sr, and moves the atoms mostly perpendicular to c. O moves furthest. So the crystal would distort at 0 K, unless zero-point motion prevents it. Heat can make such a structure stable, which harmonic phonons can't show."]}, "run_times": {"this_property": ["Our DFT code, r²SCAN+U single point, 117 runs (spin-polarised): from 12 s (28 atoms, 32 k-points) to 40 s (56 atoms, 16 k-points) on 16 vCPUs (AMD EPYC), summing to 44 min.", "Our DFT code, PBEsol+U single point (28 atoms, 24 k-points, spin-polarised): 17 s on 4 vCPUs (AMD EPYC).", "Our DFT code, PBEsol+U single point (28 atoms, 120 k-points, spin-polarised): 14 s on 16 vCPUs (AMD EPYC).", "Our DFT code, PBEsol+U relaxation (28 atoms, 24 k-points, spin-polarised, 6 steps): 11 s on 16 vCPUs (AMD EPYC).", "Our DFT code, PBEsol+U single point with band energies, 2 runs (28 atoms, 120 k-points, spin-polarised): 22 s (bands at 21 k-points) and 40 s (bands at 75 k-points) on 16 vCPUs (AMD EPYC).", "Our DFT code, PBEsol+U DFPT permittivity and Born charges with their ground state (28 atoms, 24 k-points, further k-points of its own for the field's response, spin-polarised): 42 s on 16 vCPUs (AMD EPYC).", "phonopy, phonon spectrum and thermal properties from given force constants (14 atoms): 6 s on 4 vCPUs (AMD EPYC).", "phonopy, phonon density of states from given force constants (14 atoms): 4 s on 4 vCPUs (AMD EPYC).", "Together these used 12 vCPU-hours."]}}